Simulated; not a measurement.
{"series": "Permittivity and gap: perovskite SrTiO₃ with n times 1 Ba for Sr, in the lowest arrangement found, as a (001) film clamped to the lattice of LaNiO₃", "what_changes": "the share", "about": "These values are gathered from the members' own records, and the series may have further members that aren't given here. A pair of members is compared in the methods that have both. The methods disagree on it if two put it in opposite orders, each by more than any stated margin, and it's otherwise too close to tell if one is within that margin. Signs are counted likewise. A percentage is null where the mean size is within the margin. Agreement between methods doesn't show that they're right.", "quantities": [{"quantity": "1000 over the static permittivity normal to the film", "methods_and_checks": [{"for": ["n = 0"], "about": "DFT in VASP at 0 K, in small ordered cells, from structures that the learned potential PET-MAD proposed. Each functional has its own relaxations. A ferroelectric cell's permittivity is that of one frozen domain. So a dopant or strain that makes it more polar can lower it here, and yet raise it at room temperature, by bringing the Curie point nearer. No such permittivity has a check against measurements. Of the checks against measurements that bear on such cells, r²SCAN+rVV10 passed 2 and missed 3, as the members' records say. Undoped SrTiO₃ is slightly ferroelectric here in r²SCAN+rVV10 and PBEsol, but not in the LDA, so a change that undoes this can raise its permittivity. The real crystal isn't polar even when cold, because of its ions' quantum motion, which is left out here."}, {"for": ["n = 1 in 4 formula units, Sr₃BaTi₄O₁₂", "n = 3 in 4 formula units, SrBa₃Ti₄O₁₂"], "about": "DFT in VASP at 0 K, in small ordered cells, from structures that the learned potential PET-MAD proposed. Each functional has its own relaxations. A ferroelectric cell's permittivity is that of one frozen domain. So a dopant or strain that makes it more polar can lower it here, and yet raise it at room temperature, by bringing the Curie point nearer. No such permittivity has a check against measurements. Of the checks against measurements that bear on such cells, r²SCAN+rVV10 passed 2 and missed 4, as the members' records say. It missed the check of changes with doping and alloying. A doped cell is one arrangement in one shape of cell, either of which can decide the sign of a change. Undoped SrTiO₃ is slightly ferroelectric here in r²SCAN+rVV10 and PBEsol, but not in the LDA, so a change that undoes this can raise its permittivity. The real crystal isn't polar even when cold, because of its ions' quantum motion, which is left out here."}], "members": [{"member": "n = 0", "note": "By formal charges, its ions' shifts give a polarisation in µC/cm² of 17.2 in r²SCAN+rVV10, 18.5 in PBEsol and 14.1 in the LDA. Its own record lists a doubt.", "r²SCAN+rVV10": 20.7, "PBEsol": 22.7, "LDA": 15.5}, {"member": "n = 1 in 4 formula units, Sr₃BaTi₄O₁₂", "note": "By formal charges, its ions' shifts give a polarisation in µC/cm² of 27.4 in r²SCAN+rVV10, 27.8 in PBEsol and 22.8 in the LDA. Its own record lists a doubt.", "r²SCAN+rVV10": 29.0, "PBEsol": 28.8, "LDA": 26.9}, {"member": "n = 3 in 4 formula units, SrBa₃Ti₄O₁₂", "note": "By formal charges, its ions' shifts give a polarisation in µC/cm² of 43.5 in r²SCAN+rVV10, 46.9 in PBEsol and 42.5 in the LDA. Its own record lists a doubt.", "r²SCAN+rVV10": 56.6, "PBEsol": 54.4, "LDA": 52.4}], "agreement": {"margin": 0.6, "all methods": {"on_each_member's_sign": {"agree": 3, "disagree": 0}, "on_each_pair's_order": {"agree": 3, "disagree": 0}}, "PBEsol against r²SCAN+rVV10": {"on_each_member's_sign": {"agree": 3, "disagree": 0}, "on_each_pair's_order": {"agree": 3, "disagree": 0}, "mean_difference": -0.133, "mean_absolute_difference_as_percent_of_the_mean_size": 4.1, "mean_absolute_difference_in_changes_between_members_as_percent_of_their_mean_size": 11.7}, "LDA against r²SCAN+rVV10": {"on_each_member's_sign": {"agree": 3, "disagree": 0}, "on_each_pair's_order": {"agree": 3, "disagree": 0}, "mean_difference": -3.83, "mean_absolute_difference_as_percent_of_the_mean_size": 10.8, "mean_absolute_difference_in_changes_between_members_as_percent_of_their_mean_size": 8.6}}}, {"quantity": "1000 over the mean static permittivity", "methods_and_checks": [{"for": ["n = 0"], "about": "DFT in VASP at 0 K, in small ordered cells, from structures that the learned potential PET-MAD proposed. Each functional has its own relaxations. A ferroelectric cell's permittivity is that of one frozen domain. So a dopant or strain that makes it more polar can lower it here, and yet raise it at room temperature, by bringing the Curie point nearer. No such permittivity has a check against measurements. Of the checks against measurements that bear on such cells, r²SCAN+rVV10 passed 2 and missed 3, as the members' records say. Undoped SrTiO₃ is slightly ferroelectric here in r²SCAN+rVV10 and PBEsol, but not in the LDA, so a change that undoes this can raise its permittivity. The real crystal isn't polar even when cold, because of its ions' quantum motion, which is left out here."}, {"for": ["n = 1 in 4 formula units, Sr₃BaTi₄O₁₂", "n = 3 in 4 formula units, SrBa₃Ti₄O₁₂"], "about": "DFT in VASP at 0 K, in small ordered cells, from structures that the learned potential PET-MAD proposed. Each functional has its own relaxations. A ferroelectric cell's permittivity is that of one frozen domain. So a dopant or strain that makes it more polar can lower it here, and yet raise it at room temperature, by bringing the Curie point nearer. No such permittivity has a check against measurements. Of the checks against measurements that bear on such cells, r²SCAN+rVV10 passed 2 and missed 4, as the members' records say. It missed the check of changes with doping and alloying. A doped cell is one arrangement in one shape of cell, either of which can decide the sign of a change. Undoped SrTiO₃ is slightly ferroelectric here in r²SCAN+rVV10 and PBEsol, but not in the LDA, so a change that undoes this can raise its permittivity. The real crystal isn't polar even when cold, because of its ions' quantum motion, which is left out here."}], "members": [{"member": "n = 0", "note": "By formal charges, its ions' shifts give a polarisation in µC/cm² of 17.2 in r²SCAN+rVV10, 18.5 in PBEsol and 14.1 in the LDA. Its own record lists a doubt.", "r²SCAN+rVV10": 13.1, "PBEsol": 12.5, "LDA": 13.2}, {"member": "n = 1 in 4 formula units, Sr₃BaTi₄O₁₂", "note": "By formal charges, its ions' shifts give a polarisation in µC/cm² of 27.4 in r²SCAN+rVV10, 27.8 in PBEsol and 22.8 in the LDA. Its own record lists a doubt.", "r²SCAN+rVV10": 17.4, "PBEsol": 15.5, "LDA": 17.6}, {"member": "n = 3 in 4 formula units, SrBa₃Ti₄O₁₂", "note": "By formal charges, its ions' shifts give a polarisation in µC/cm² of 43.5 in r²SCAN+rVV10, 46.9 in PBEsol and 42.5 in the LDA. Its own record lists a doubt.", "r²SCAN+rVV10": 27.7, "PBEsol": 27.1, "LDA": 28.7}], "agreement": {"margin": 0.4, "all methods": {"on_each_member's_sign": {"agree": 3, "disagree": 0}, "on_each_pair's_order": {"agree": 3, "disagree": 0}}, "PBEsol against r²SCAN+rVV10": {"on_each_member's_sign": {"agree": 3, "disagree": 0}, "on_each_pair's_order": {"agree": 3, "disagree": 0}, "mean_difference": -1.03, "mean_absolute_difference_as_percent_of_the_mean_size": 5.3, "mean_absolute_difference_in_changes_between_members_as_percent_of_their_mean_size": 8.9}, "LDA against r²SCAN+rVV10": {"on_each_member's_sign": {"agree": 3, "disagree": 0}, "on_each_pair's_order": {"agree": 3, "disagree": 0}, "mean_difference": 0.433, "mean_absolute_difference_as_percent_of_the_mean_size": 2.2, "mean_absolute_difference_in_changes_between_members_as_percent_of_their_mean_size": 6.2}}}, {"quantity": "the permittivity between fields of ±1 MV/cm normal to the film", "methods_and_checks": [{"for": ["n = 0"], "about": "DFT in VASP at 0 K, in small ordered cells, from structures that the learned potential PET-MAD proposed. Each functional has its own relaxations. Of the checks against measurements that bear on such cells, r²SCAN+rVV10 passed none and missed 1, as the members' records say."}, {"for": ["n = 1 in 4 formula units, Sr₃BaTi₄O₁₂", "n = 3 in 4 formula units, SrBa₃Ti₄O₁₂"], "about": "DFT in VASP at 0 K, in small ordered cells, from structures that the learned potential PET-MAD proposed. Each functional has its own relaxations. Of the checks against measurements that bear on such cells, r²SCAN+rVV10 passed none and missed 1, as the members' records say. A doped cell is one arrangement in one shape of cell, either of which can decide the sign of a change."}], "members": [{"member": "n = 0", "note": "The field switches it in the LDA. Its own record lists a doubt.", "r²SCAN+rVV10": 51.0, "PBEsol": 45.1, "LDA": 295.0}, {"member": "n = 1 in 4 formula units, Sr₃BaTi₄O₁₂", "note": "Its own record lists a doubt.", "r²SCAN+rVV10": 34.5, "PBEsol": 35.1, "LDA": 37.4}, {"member": "n = 3 in 4 formula units, SrBa₃Ti₄O₁₂", "note": "Its own record lists a doubt.", "r²SCAN+rVV10": 17.6, "PBEsol": 18.3, "LDA": 18.9}], "agreement": {"margin": 1.4, "all methods": {"on_each_member's_sign": {"agree": 3, "disagree": 0}, "on_each_pair's_order": {"agree": 3, "disagree": 0}}, "PBEsol against r²SCAN+rVV10": {"on_each_member's_sign": {"agree": 3, "disagree": 0}, "on_each_pair's_order": {"agree": 3, "disagree": 0}, "mean_difference": -1.53, "mean_absolute_difference_as_percent_of_the_mean_size": 7.0, "mean_absolute_difference_in_changes_between_members_as_percent_of_their_mean_size": 19.8}, "LDA against r²SCAN+rVV10": {"on_each_member's_sign": {"agree": 3, "disagree": 0}, "on_each_pair's_order": {"agree": 3, "disagree": 0}, "mean_difference": 82.7, "mean_absolute_difference_as_percent_of_the_mean_size": 240.7, "mean_absolute_difference_in_changes_between_members_as_percent_of_their_mean_size": 726.6}}}, {"quantity": "the gap, in eV", "methods_and_checks": [{"for": ["n = 0"], "about": "DFT in VASP at 0 K, in small ordered cells, from structures that the learned potential PET-MAD proposed. Each functional has its own relaxations, but for the hybrids and any G₀W₀, which are on the r²SCAN+rVV10 structures. Of the checks against measurements that bear on such cells, HSE06 passed 1 and missed none, as the members' records say."}, {"for": ["n = 1 in 4 formula units, Sr₃BaTi₄O₁₂", "n = 3 in 4 formula units, SrBa₃Ti₄O₁₂"], "about": "DFT in VASP at 0 K, in small ordered cells, from structures that the learned potential PET-MAD proposed. Each functional has its own relaxations, but for the hybrids and any G₀W₀, which are on the r²SCAN+rVV10 structures. Of the checks against measurements that bear on such cells, HSE06 passed 1 and missed none, as the members' records say. A doped cell is one arrangement in one shape of cell, either of which can decide the sign of a change."}], "members": [{"member": "n = 0", "note": "Its own record lists a doubt.", "r²SCAN+rVV10": 2.6, "PBEsol": 2.23, "LDA": 2.27, "HSE06": 3.74, "dielectric-dependent hybrid": 3.71}, {"member": "n = 1 in 4 formula units, Sr₃BaTi₄O₁₂", "note": "Its own record lists a doubt.", "r²SCAN+rVV10": 2.47, "PBEsol": 2.1, "LDA": 2.13, "HSE06": 3.61, "dielectric-dependent hybrid": 3.62}, {"member": "n = 3 in 4 formula units, SrBa₃Ti₄O₁₂", "note": "Its own record lists a doubt.", "r²SCAN+rVV10": 2.33, "PBEsol": 1.92, "LDA": 1.91, "HSE06": 3.49, "dielectric-dependent hybrid": 3.56}], "agreement": {"margin": 0.02, "all methods": {"on_each_member's_sign": {"agree": 3, "disagree": 0}, "on_each_pair's_order": {"agree": 3, "disagree": 0}}, "PBEsol against r²SCAN+rVV10": {"on_each_member's_sign": {"agree": 3, "disagree": 0}, "on_each_pair's_order": {"agree": 3, "disagree": 0}, "mean_difference": -0.383, "mean_absolute_difference_as_percent_of_the_mean_size": 15.5, "mean_absolute_difference_in_changes_between_members_as_percent_of_their_mean_size": 14.8}, "LDA against r²SCAN+rVV10": {"on_each_member's_sign": {"agree": 3, "disagree": 0}, "on_each_pair's_order": {"agree": 3, "disagree": 0}, "mean_difference": -0.363, "mean_absolute_difference_as_percent_of_the_mean_size": 14.7, "mean_absolute_difference_in_changes_between_members_as_percent_of_their_mean_size": 33.3}, "HSE06 against r²SCAN+rVV10": {"on_each_member's_sign": {"agree": 3, "disagree": 0}, "on_each_pair's_order": {"agree": 3, "disagree": 0}, "mean_difference": 1.15, "mean_absolute_difference_as_percent_of_the_mean_size": 46.5, "mean_absolute_difference_in_changes_between_members_as_percent_of_their_mean_size": 7.4}, "dielectric-dependent hybrid against r²SCAN+rVV10": {"on_each_member's_sign": {"agree": 3, "disagree": 0}, "on_each_pair's_order": {"agree": 3, "disagree": 0}, "mean_difference": 1.16, "mean_absolute_difference_as_percent_of_the_mean_size": 47.2, "mean_absolute_difference_in_changes_between_members_as_percent_of_their_mean_size": 44.4}}}]}